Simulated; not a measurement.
{"formula": "Ba2ScO3F", "space_group": "I4mm", "property": "band gap", "method": {"name": "HSE06, without phonons or spin–orbit coupling, but for the values that name the coupling", "program": "dft"}, "notes": ["Coordinates of k are in the reciprocal axes of the conventional cell."], "values": {"band_gap_eV": 5.04, "gap_type": "indirect", "valence_top_at": "zone-boundary point k = (0.5, 0.5, 0.5)", "conduction_bottom_at": "zone-boundary point k = (0, 0, 1)", "least_direct_gap_eV": 5.24, "least_direct_gap_at": "zone-boundary point k = (0, 0, 1)", "band_gap_with_spin_orbit_eV": 5.05}, "structure": {"cell": {"a": 4.148, "c": 13.523}, "sites": [["Ba", "2a", 0, 0, 0], ["Ba", "2a", 0, 0, 0.275], ["Sc", "2a", 0, 0, 0.6258], ["O", "2a", 0, 0, 0.4764], ["O", "4b", 0, 0.5, 0.1447], ["F", "2a", 0, 0, 0.8036]], "relaxed_in": "r²SCAN", "starting_structure": "a calculated one from the Materials Project"}, "ground_state": {"method": "r²SCAN", "program": "dft", "energy_above_hull_meV_per_atom": 0, "band_gap_eV": 4.01, "magnetic_order": "none"}, "notes_on_the_results": {"notes": ["The gap with spin–orbit coupling is HSE06's, plus the 0.01 eV that the coupling adds to the gap in r²SCAN on this structure."], "on_the_method": {"known_error": "In our tests on crystals other than halides to which it gave 4 to 6 eV, HSE06 missed 14 measured band gaps by 0.4 eV on average, nearly always too narrow, and 28 edges of absorption by as much, either way."}}, "run_times": {"this_property": ["HSE06 single point with band energies (7 atoms, 75 k-points, bands at 3 k-points): 11 s on 16 vCPUs (AMD EPYC).", "r²SCAN+SOC single point with band energies (7 atoms, 72 k-points, with a search for the band edges over many further k-points): 11 s on 16 vCPUs (AMD EPYC).", "Together these used 5.9 vCPU-minutes.", "Of these, the runs added for a study of the band edges with spin–orbit coupling (methods run: r²SCAN+SOC) used 2.9 vCPU-minutes.", "A calculation may also rest on runs that weren't added for it."]}}